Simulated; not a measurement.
{"formula": "Mg3Pt12Ga", "space_group": "P4/mmm", "property": "orbital make-up of the electronic states", "method": {"name": "r²SCAN, with Löwdin's projections of the states", "program": "our DFT code", "known_error": "In our tests on 61 crystals, our DFT code and VASP agreed within 0.05 eV on a centre and 1 point on a share nine times in ten, but another choice of orbitals often changes a share by 10 to 60% of itself, and typically moves a centre by 0.1 eV, or by 0.3 for an early metal's d and 0.7 for a metal's p."}, "notes": ["Our DFT code projects the states on free atoms' orbitals, made orthogonal by Löwdin's method, and our own script averages over energy, so counts and shares are approximate.", "A shell's centre is the mean energy of the middle 80% of its filled states, over all its element's atoms, and its marks are the means around their 10% and 90% points. Its count includes its share of the bonds, so a formally empty shell has one too.", "Energies are from the Fermi level, and states are counted down to −12 eV, or −17 for Ga 4s and Ga 4p. A shell may have gaps between its marks, so its centre is a mean and needn't be a level. Weight in a distant band can pull a mark far out, and the centre too.", "Densities of states are of both spins, and are converged to about 5%, except beside narrow peaks and in dips. Those at the Fermi level are averaged over about 0.1 eV, so beside a steep edge they take in its tail.", "The rest of the states lies in shells that aren't named, such as most elements' outer s, or in no orbital, as between the atoms. Most metals' empty p shells aren't projected on, so their neighbours' counts and shares take in part of that weight.", "These states are calculated without spin–orbit coupling, which would split Pt 5d."], "structure": {"cell": {"a": 3.924, "c": 15.688}, "sites": [["Mg", "1a", 0, 0, 0], ["Mg", "2g", 0, 0, 0.2512], ["Pt", "1c", 0.5, 0.5, 0], ["Pt", "1d", 0.5, 0.5, 0.5], ["Pt", "2h", 0.5, 0.5, 0.251], ["Pt", "4i", 0, 0.5, 0.1254], ["Pt", "4i", 0, 0.5, 0.3767], ["Ga", "1b", 0, 0, 0.5]], "relaxed_in": "r²SCAN", "starting_structure": "a calculated one from the Alexandria database"}, "values": {"filled_shells": {"Pt 5d": {"electrons_per_atom": 9.0, "centre_eV": -3.35, "lower_mark_eV": -5.7, "upper_mark_eV": -1.1}, "Ga 4s": {"electrons_per_atom": 1.3, "centre_eV": -6.65, "lower_mark_eV": -9.8, "upper_mark_eV": -0.6}, "Ga 4p": {"electrons_per_atom": 2.2, "centre_eV": -4.95, "lower_mark_eV": -7.8, "upper_mark_eV": -1.5}}, "states_at_the_fermi_level_per_eV_per_atom": 0.83, "mean_states_per_eV_per_atom_in_ranges_from_the_fermi_level": {"−1.5 to 0 eV": 0.85, "−0.3 to 0 eV": 0.78, "0 to 0.3 eV": 0.76, "0 to 1.5 eV": 0.32}, "shares_at_the_fermi_level_percent": {"Pt 5d": 79, "Ga 4s": 1, "Ga 4p": 1, "the rest": 19}, "states_at_the_fermi_level_per_eV_per_atom_of_its_element": {"Pt 5d": 0.87, "Ga 4s": 0.15, "Ga 4p": 0.13}}, "ground_state": {"method": "r²SCAN", "program": "our DFT code", "energy_above_hull_meV_per_atom": 5, "magnetic_order": "none"}, "notes_on_the_results": {"notes": ["Within 1.5 eV of the Fermi level the density of states, per eV and atom and averaged over about 0.1 eV, is highest (1.73) at the lower end of that range. Within 1.5 eV of the Fermi level it is lowest (0.092) at +1.35 eV."]}, "run_times": {"this_property": ["Our DFT code, r²SCAN single point with density of states (16 atoms, 243 k-points, 1,445-point k-mesh for the density of states): 49 s on 16 vCPUs (Intel Xeon)."]}}